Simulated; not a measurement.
{"formula": "CuMgGe2O6", "space_group": "C2/c", "property": "phonon spectrum", "method": {"name": "harmonic phonons by finite displacements in r²SCAN", "program": "Our DFT code for the forces and phonopy 4.13 for the interpolation, with our own scripts for the force constants and sums", "known_error": "In our tests of r²SCAN, 11 of 136 crystals with a measured structure had an imaginary mode, and in 7 crystals whose lowest mode was at 20i to 73i cm⁻¹, VASP's lay within 9 cm⁻¹ of it."}, "notes": ["The force constants are from frozen waves at 9 distinct wavevectors, on a superlattice that is at least 13 Å across.", "The LO–TO splitting is from Born charges and ε∞ found by perturbation theory in our DFT code with PBEsol+U, on the crystal as relaxed in PBEsol+U, with a U of 7 eV on Cu, so the longitudinal modes and the highest frequency are less sure than the rest.", "The optical frequencies at Γ are without the shift of the longitudinal modes.", "The zone's boundary is listed only where a wave doubles the cell.", "The dispersion's lines are in the reciprocal axes of the conventional cell, and run from Γ up to the wave that doubles the primitive cell. A point with * is interpolated, which is least sure for the lowest branches, and can make a real mode imaginary. At ζ = 0 the longitudinal modes have their shift for that direction.", "A negative frequency is an imaginary one.", "Wavevectors q are in the reciprocal axes of the conventional cell.", "The remaining notes are on the crystal's structure and ground state.", "r²SCAN can choose the wrong magnetic order, or give one to a crystal that really has none."], "caution": "Some of these results are doubtful; see the notes after them.", "structure": {"cell": {"a": 9.754, "b": 9.026, "c": 5.156, "beta": 103.87}, "sites": [["Cu", "4e", 0, 0.2335, 0.25], ["Mg", "4e", 0, 0.592, 0.25], ["Ge", "8f", 0.199, 0.093, 0.7704], ["O", "8f", 0.115, 0.2469, 0.6068], ["O", "8f", 0.1175, 0.4131, 0.1343], ["O", "8f", 0.1391, 0.0667, 0.0694]], "relaxed_in": "r²SCAN", "starting_structure": "a calculated one from the Alexandria database"}, "values": {"has_imaginary_modes": true, "most_imaginary_frequency_cm-1": -55, "most_imaginary_at": "q = (1, 0, 0)", "highest_frequency_cm-1": 880, "optical_frequencies_at_gamma_cm-1": [103, 109, 129, 139, 142, 167, 172, 176, 182, 185, 194, 205, 214, 228, 234, 248, 256, 274, 279, 281, 282, 283, 304, 309, 320, 329, 330, 339, 362, 373, 374, 391, 392, 418, 429, 442, 452, 478, 485, 490, 501, 532, 554, 573, 579, 722, 725, 726, 733, 745, 790, 793, 804, 809, 814, 829, 832], "highest_longitudinal_frequency_at_gamma_cm-1": 861, "frequencies_at_zone_boundary_cm-1": {"q = (1, 0, 0)": [-55, 90, 94, 97, 100, 113, 133, 157, 157, 168, 169, 188, 199, 206, 213, 217, 218, 225, 226, 238, 267, 276, 279, 297, 299, 306, 317, 329, 329, 336, 352, 354, 374, 384, 392, 395, 424, 429, 438, 462, 491, 492, 495, 502, 518, 557, 563, 594, 725, 725, 744, 758, 764, 764, 805, 805, 805, 812, 820, 880], "q = (1/2, 1/2, 0)": [64, 74, 76, 88, 116, 131, 141, 145, 152, 166, 167, 186, 187, 205, 209, 216, 226, 238, 241, 251, 265, 272, 281, 283, 300, 302, 315, 320, 325, 336, 354, 359, 378, 384, 391, 400, 422, 432, 443, 459, 484, 492, 496, 498, 533, 560, 569, 588, 725, 725, 734, 735, 777, 787, 798, 808, 815, 816, 823, 867], "q = (0, 0, 1/2)": [92, 92, 111, 111, 133, 133, 144, 144, 154, 154, 179, 179, 194, 194, 220, 220, 229, 229, 241, 241, 255, 255, 260, 260, 299, 299, 308, 308, 331, 331, 351, 351, 355, 355, 402, 402, 418, 418, 460, 460, 489, 489, 525, 525, 562, 562, 574, 574, 723, 723, 745, 745, 785, 785, 792, 792, 820, 820, 838, 838], "q = (1/2, 1/2, 1/2)": [100, 102, 119, 126, 132, 134, 134, 151, 157, 164, 172, 175, 182, 191, 203, 223, 223, 236, 237, 248, 253, 258, 261, 276, 302, 303, 308, 321, 326, 335, 344, 355, 355, 359, 374, 406, 412, 434, 456, 473, 478, 489, 502, 531, 553, 562, 577, 589, 719, 727, 742, 762, 763, 778, 801, 802, 812, 822, 825, 847], "q = (1, 0, 1/2)": [104, 104, 122, 122, 135, 135, 141, 141, 153, 153, 174, 174, 178, 178, 215, 215, 221, 221, 233, 233, 277, 277, 281, 281, 299, 299, 317, 317, 330, 330, 348, 348, 363, 363, 376, 376, 430, 430, 460, 460, 475, 475, 517, 517, 553, 553, 590, 590, 723, 723, 740, 740, 781, 781, 801, 801, 819, 819, 832, 832]}, "dispersion_cm-1": {"(ζ, 0, 0)": {"ζ = 0": [0, 0, 0, 103, 109, 129, 139, 144, 169, 172, 176, 182, 185, 194, 214, 217, 229, 234, 248, 274, 275, 279, 282, 283, 291, 304, 309, 320, 330, 339, 347, 362, 373, 374, 392, 395, 418, 430, 442, 452, 478, 485, 501, 501, 544, 554, 573, 579, 722, 725, 726, 733, 790, 793, 804, 807, 814, 829, 832, 849], "ζ = 1/2*": [46, 54, 82, 106, 111, 124, 124, 145, 159, 166, 167, 186, 193, 203, 207, 213, 226, 231, 242, 259, 263, 275, 287, 294, 306, 308, 312, 319, 329, 337, 348, 362, 369, 383, 391, 397, 414, 435, 435, 460, 483, 487, 499, 502, 532, 560, 563, 589, 725, 726, 734, 739, 781, 781, 806, 808, 809, 817, 822, 870], "ζ = 1": [-55, 90, 94, 97, 100, 113, 133, 157, 157, 168, 169, 188, 199, 206, 213, 217, 218, 225, 226, 238, 267, 276, 279, 297, 299, 306, 317, 329, 329, 336, 352, 354, 374, 384, 392, 395, 424, 429, 438, 462, 491, 492, 495, 502, 518, 557, 563, 594, 725, 725, 744, 758, 764, 764, 805, 805, 805, 812, 820, 880]}, "(0, ζ, 0)": {"ζ = 0": [0, 0, 0, 103, 109, 129, 139, 142, 167, 172, 182, 185, 186, 194, 205, 214, 228, 234, 249, 256, 274, 279, 281, 282, 283, 304, 310, 320, 329, 330, 339, 373, 374, 391, 392, 418, 420, 429, 452, 466, 478, 490, 501, 506, 532, 554, 573, 591, 722, 725, 726, 745, 762, 790, 793, 809, 811, 814, 829, 857], "ζ = 1/2*": [-23, 75, 94, 98, 105, 119, 134, 139, 155, 172, 183, 190, 191, 198, 202, 220, 225, 236, 236, 244, 257, 281, 283, 291, 297, 301, 313, 318, 327, 334, 348, 367, 368, 389, 392, 407, 421, 432, 449, 456, 490, 492, 496, 501, 526, 561, 568, 593, 725, 725, 731, 748, 761, 784, 795, 809, 809, 813, 825, 871], "ζ = 1": [-55, 90, 94, 97, 100, 113, 133, 157, 157, 168, 169, 188, 199, 206, 213, 217, 218, 225, 226, 238, 267, 276, 279, 297, 299, 306, 317, 329, 329, 336, 352, 354, 374, 384, 392, 395, 424, 429, 438, 462, 491, 492, 495, 502, 518, 557, 563, 594, 725, 725, 744, 758, 764, 764, 805, 805, 805, 812, 820, 880]}, "(0, 0, ζ)": {"ζ = 0": [0, 0, 0, 103, 109, 129, 139, 143, 167, 172, 176, 182, 185, 194, 206, 214, 232, 234, 248, 257, 274, 279, 282, 283, 283, 304, 309, 320, 329, 330, 339, 362, 373, 374, 392, 405, 418, 442, 446, 452, 478, 485, 501, 505, 554, 573, 575, 579, 722, 726, 733, 739, 788, 790, 793, 804, 814, 829, 832, 844], "ζ = 1/4": [50, 64, 106, 107, 125, 132, 136, 147, 161, 166, 175, 181, 185, 191, 193, 214, 226, 235, 245, 247, 265, 267, 271, 279, 284, 295, 315, 320, 328, 348, 352, 354, 360, 380, 389, 396, 407, 427, 450, 472, 478, 492, 506, 522, 557, 570, 572, 578, 721, 726, 739, 740, 787, 790, 790, 804, 811, 827, 833, 845], "ζ = 1/2": [92, 92, 111, 111, 133, 133, 144, 144, 154, 154, 179, 179, 194, 194, 220, 220, 229, 229, 241, 241, 255, 255, 260, 260, 299, 299, 308, 308, 331, 331, 351, 351, 355, 355, 402, 402, 418, 418, 460, 460, 489, 489, 525, 525, 562, 562, 574, 574, 723, 723, 745, 745, 785, 785, 792, 792, 820, 820, 838, 838]}}, "density_of_states": {"bin_width_cm-1": 50, "percent_of_modes": [1, 3, 9, 10, 9, 9, 10, 8, 4, 7, 4, 5, 0, 0, 6, 5, 8, 1], "percent_imaginary": 0.1}, "mean_frequency_cm-1": null, "zero_point_energy_meV_per_atom": null, "vibrational_entropy_J_per_K_mol_atoms": null, "isochoric_heat_capacity_J_per_K_mol_atoms": null}, "ground_state": {"method": "r²SCAN", "program": "our DFT code", "energy_above_hull_meV_per_atom": 34, "magnetic_order": "antiferromagnetic"}, "notes_on_the_results": {"notes": ["There are imaginary modes at 1 of the 9 wavevectors that were calculated. The lowest calculated mode is 55i cm⁻¹ at the zone-boundary point q = (1, 0, 0). It has 48% of its kinetic energy on Ge and 42% on O. O moves furthest. So the crystal would distort at 0 K, unless zero-point motion prevents it. Heat can make such a structure stable, which harmonic phonons can't show.", "The sums over the modes don't count as values, since they need every mode to be real. With every imaginary mode taken as a real one of the same size, the sums over the zone give a mean frequency of 399 cm⁻¹, a zero-point energy of 74.2 meV per atom, and at 298 K an entropy of 17.6 and a heat capacity of 18.1 J/(K·mol of atoms). The lowest gap in the spectrum runs from 595 to 718 cm⁻¹.", "The forces are those of its calculated antiferromagnetic order at 0 K.", "The remaining notes are on the crystal's structure and ground state.", "Without a U, the gap in r²SCAN of a compound with moments on an open d shell can be several times too narrow."]}, "run_times": {"this_property": ["Our DFT code, r²SCAN single point, 199 runs (spin-polarised): from 16 s (20 atoms, 128 k-points) to 4.7 min (80 atoms, 32 k-points) on 16 vCPUs, summing to 5.7 h.", "Our DFT code, PBEsol+U single point, 4 runs (20 atoms, spin-polarised): from 15 s (24 k-points, light settings) to 28 s (48 k-points) on 4 vCPUs (AMD EPYC), summing to 84 s.", "Our DFT code, PBEsol+U single point (20 atoms, 180 k-points, spin-polarised): 28 s on 16 vCPUs (AMD EPYC).", "Our DFT code, PBEsol+U search for the lowest filling of the orbitals, 2 runs (20 atoms, 12 k-points, spin-polarised, light settings): 12 to 50 s each on 4 vCPUs (AMD EPYC).", "Our DFT code, PBEsol+U relaxation (20 atoms, 48 k-points, spin-polarised, 6 steps): 18 s on 16 vCPUs (AMD EPYC).", "Our DFT code, PBEsol+U single point with band energies, 3 runs (20 atoms, 180 k-points, spin-polarised): from 15 s (bands at 15 k-points) to 42 s (bands at 90 k-points) on 16 vCPUs (AMD EPYC), summing to 86 s.", "Our DFT code, PBEsol+U DFPT permittivity and Born charges with their ground state (20 atoms, 75 k-points, further k-points of its own for the field's response, spin-polarised): 65 s on 16 vCPUs (AMD EPYC).", "phonopy, phonon spectrum and thermal properties from given force constants (20 atoms): 8 s on 4 vCPUs (AMD EPYC).", "phonopy, phonon density of states from given force constants (20 atoms): 4 s on 4 vCPUs (AMD EPYC).", "phonopy, phonon dispersion from given force constants (20 atoms): 1 s on 4 vCPUs (AMD EPYC).", "Together these used 93 vCPU-hours."]}}